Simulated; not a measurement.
{"formula": "YNb2O5N", "space_group": "P1", "property": "refractive index and optical absorption", "method": {"name": "r²SCAN by independent particles, moved to HSE06's gap, without excitons, local fields, phonons or spin–orbit coupling", "program": "dft", "known_error": "In our tests on 54 crystals with direct gaps over 1.2 eV, it missed the refractive index measured below the gap by 3% on average, while Abbe numbers were about a quarter too high, and absorption near the edge was often only half the measured."}, "notes": ["The onsets share the error of HSE06's gap. In our tests on 25 oxides of early transition metals to which it gave 2 to 4 eV, HSE06 missed the measured gap, mostly an edge of absorption, by 0.4 eV on average, and was usually too wide.", "Coordinates of k are in the reciprocal axes of the conventional cell.", "The remaining notes are on the crystal's structure and ground state.", "The gap in r²SCAN is typically 20 to 30% too narrow, by our tests."], "caution": "The crystal's structure or ground state is in some doubt; see the notes after the results.", "structure": {"cell": {"a": 5.251, "b": 5.645, "c": 14.878, "alpha": 89.76, "beta": 89.96, "gamma": 89.88}, "sites": [["Y", "1a", 0, 0, 0], ["Y", "1a", 0.0018, 0.4835, 0.4996], ["Y", "1a", 0.5002, 0.4682, 0.0007], ["Y", "1a", 0.5061, 0.9551, 0.5001], ["Nb", "1a", 0.0686, 0.0326, 0.6647], ["Nb", "1a", 0.069, 0.5407, 0.831], ["Nb", "1a", 0.4384, 0.4165, 0.3318], ["Nb", "1a", 0.4388, 0.9157, 0.168], ["Nb", "1a", 0.5548, 0.4183, 0.6723], ["Nb", "1a", 0.5683, 0.9252, 0.8393], ["Nb", "1a", 0.9235, 0.5463, 0.1698], ["Nb", "1a", 0.9545, 0.0407, 0.3404], ["O", "1a", 0.1089, 0.8654, 0.24], ["O", "1a", 0.1121, 0.3664, 0.2574], ["O", "1a", 0.1695, 0.3224, 0.9149], ["O", "1a", 0.1711, 0.8091, 0.5842], ["O", "1a", 0.2099, 0.6765, 0.092], ["O", "1a", 0.2777, 0.7935, 0.9097], ["O", "1a", 0.2825, 0.2855, 0.5924], ["O", "1a", 0.3323, 0.6362, 0.4154], ["O", "1a", 0.3327, 0.1445, 0.0861], ["O", "1a", 0.3907, 0.0947, 0.7372], ["O", "1a", 0.6041, 0.1006, 0.2565], ["O", "1a", 0.6695, 0.6303, 0.5847], ["O", "1a", 0.7146, 0.8006, 0.0892], ["O", "1a", 0.7229, 0.2871, 0.4062], ["O", "1a", 0.7857, 0.6752, 0.9081], ["O", "1a", 0.793, 0.1547, 0.591], ["O", "1a", 0.8309, 0.8077, 0.4169], ["O", "1a", 0.8319, 0.3232, 0.0864], ["O", "1a", 0.8858, 0.359, 0.7403], ["O", "1a", 0.8959, 0.8645, 0.758], ["N", "1a", 0.2223, 0.1576, 0.4071], ["N", "1a", 0.3734, 0.5933, 0.7561], ["N", "1a", 0.607, 0.6007, 0.2386], ["N", "1a", 0.6656, 0.153, 0.9131]], "relaxed_in": "r²SCAN", "starting_structure": "a calculated one from the Materials Project"}, "values": {"refractive_index_at_long_wavelengths": 2.32, "electronic_permittivity": 5.38, "refractive_index_at_589_nm": 2.41, "refractive_index_at_589_nm_by_polarisation": {"at 28° from b": 2.3, "at 37° from a": 2.4, "at 27° from c": 2.52}, "birefringence_at_long_wavelengths": 0.185, "birefringence_at_589_nm": 0.218, "abbe_number": 21, "onset_of_direct_absorption_at_1_per_μm_eV": 3.96, "onset_above_band_gap_eV": 0.06, "onset_of_direct_absorption_at_10_per_μm_eV": 4.15, "direct_absorption_at_589_nm_per_μm": 0, "efficiency_of_an_ideal_solar_cell_0.5_μm_thick_by_direct_absorption_percent": 0.1}, "ground_state": {"method": "r²SCAN", "program": "dft", "energy_above_hull_meV_per_atom": 65, "magnetic_order": "none"}, "notes_on_the_results": {"notes": ["Every transition is moved up by 0.89 eV, which makes the least direct gap 3.89 eV, as in HSE06. That is also its band gap.", "The transition across r²SCAN's least direct gap, at the zone-boundary point k = (0, 0, 0.5), is forbidden or nearly so: its Kane energy 2|p|²/m is under 0.01 eV. The first transition at that point whose mean Kane energy is 1 eV or more lies 1.12 eV higher.", "Some polarisation reaches 1 per μm at 3.93 eV, and at 4.05 eV all of them do, a spread of 0.12 eV. The first polarisation lies at 47° from c and the last at 43° from a, 88° apart.", "Up to 11 eV, the mean ε₂, smoothed by 0.1 eV, has peaks of 7.4 at 6.4 eV and 6.0 at 9.8 eV.", "The remaining notes are on the crystal's structure and ground state.", "Another structure of this formula, one from the Materials Project in space group P1 too but with its atoms arranged differently, lies 7 meV per atom below the crystal."]}, "run_times": {"this_property": ["HSE06 single point with band energies (36 atoms, 24 k-points, bands at 5 k-points): 2.6 min on 32 vCPUs (Intel Xeon).", "r²SCAN single point with independent-particle optics (36 atoms, 36 k-points, 303 bands, k·p interpolation between the k-points): 2.0 min on 16 vCPUs (Intel Xeon).", "r²SCAN single point with independent-particle optics (36 atoms, 36 k-points, 1 k-point for the optics, 114 empty bands): 71 s on 16 vCPUs (Intel Xeon).", "Together these used 2.2 vCPU-hours."]}}